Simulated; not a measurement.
{"material": "amorphous Hf₅₅Ti₃₀Y₁₅ oxide", "nominal_atomic_percent": {"Hf": 18.8, "O": 65.81, "Ti": 10.26, "Y": 5.13}, "how_its_cells_were_made": "The learned potential PET-MAD-S 1.6 cooled 6 melts of about 101 atoms (starting temperature 4100 to 4400 K) at 89 to 97 K/ps, with its pressure corrected to DFT's, to 45% of their starting temperature, and then to 300 K in a few ps. VASP, in r²SCAN+rVV10 without spin, then relaxed each glass's atoms and volume at 0 K. Springs kept the hot anions from pairing. So fast a quench leaves more disorder than a real glass has, and the composition may really crystallise or unmix.", "cell": "Number 6 of 6. One cell's values scatter about the glass's.", "atoms_in_the_cell": {"Hf": 19, "O": 67, "Ti": 10, "Y": 6}, "structure": {"method": "A learned potential's quench, last relaxed in r²SCAN+rVV10 by our DFT code.", "cubic_cell_side_angstrom": 10.72, "positions_angstrom": {"Hf": [[8.95, 9.13, 0.78], [6.7, 3.86, 9.58], [3.17, 7.52, 5.71], [10.47, 0.88, 1.35], [8.67, 1.28, 7.37], [0.29, 10.16, 9.11], [9.88, 3.27, 4.6], [3.21, 4.14, 4.56], [8.31, 3.59, 1.7], [6.75, 7.44, 4.9], [9.48, 6.44, 3.39], [0.94, 9.51, 3.89], [6.57, 3.34, 5.17], [2.99, 10.49, 0.4], [10.07, 3.24, 9.46], [2.23, 7.01, 2.31], [7.07, 6.88, 0.95], [8.67, 5.48, 6.7], [5.15, 2.08, 2.47]], "O": [[7.9, 0.49, 5.79], [5.88, 5.5, 10.58], [6.89, 5.21, 8.11], [7.58, 7.29, 3.1], [7.03, 5.41, 5.35], [6.4, 9.48, 4.15], [9.17, 7.0, 1.33], [2.79, 8.49, 3.79], [3.41, 2.25, 3.52], [10.29, 1.79, 6.01], [4.15, 0.87, 7.27], [3.18, 5.37, 2.9], [7.23, 10.45, 8.42], [8.23, 0.36, 1.58], [2.28, 9.26, 9.43], [8.1, 7.81, 10.02], [8.19, 2.52, 8.94], [4.52, 10.26, 9.71], [6.62, 2.54, 1.01], [8.51, 4.62, 10.54], [1.72, 0.02, 7.64], [0.52, 7.4, 3.29], [5.07, 6.91, 1.83], [9.68, 9.89, 7.53], [9.76, 4.56, 2.76], [4.81, 7.23, 4.62], [6.97, 5.07, 2.04], [9.72, 2.57, 0.63], [1.18, 6.75, 8.64], [10.6, 1.6, 8.41], [1.1, 0.39, 10.69], [4.62, 3.68, 5.94], [2.39, 5.63, 5.64], [10.21, 9.66, 2.28], [1.65, 0.5, 4.96], [9.94, 4.77, 8.18], [8.89, 7.27, 5.29], [5.63, 2.17, 9.25], [5.26, 4.0, 3.5], [3.15, 1.7, 10.32], [4.68, 0.28, 1.61], [1.31, 3.26, 4.49], [9.84, 9.61, 4.82], [3.54, 6.46, 9.81], [1.79, 0.05, 2.42], [1.09, 8.34, 5.9], [4.41, 4.23, 8.63], [4.14, 3.65, 1.14], [2.95, 8.52, 1.13], [8.43, 3.38, 6.2], [10.03, 5.17, 5.19], [4.02, 9.12, 6.72], [6.8, 8.94, 1.11], [8.04, 2.82, 3.66], [10.35, 1.54, 3.3], [6.33, 2.15, 6.84], [4.02, 6.54, 7.31], [9.36, 10.66, 10.24], [10.68, 8.51, 10.26], [9.06, 7.34, 7.72], [1.33, 3.9, 9.79], [1.45, 2.48, 1.63], [5.94, 1.45, 4.15], [5.91, 7.85, 8.86], [6.92, 8.57, 6.56], [1.27, 6.42, 0.69], [2.35, 2.88, 7.07]], "Ti": [[4.67, 2.62, 7.64], [3.5, 10.11, 8.12], [5.04, 5.08, 1.93], [10.02, 8.52, 6.27], [1.68, 1.71, 3.42], [2.51, 3.14, 0.3], [2.07, 7.45, 10.06], [1.28, 1.49, 6.63], [7.5, 8.59, 8.29], [5.11, 6.23, 8.73]], "Y": [[5.0, 8.94, 2.6], [5.87, 10.64, 6.05], [6.51, 0.5, 10.44], [9.91, 6.49, 9.8], [8.28, 0.17, 3.73], [2.36, 5.0, 7.93]]}}, "density": {"method": "The volume that VASP's r²SCAN+rVV10 gave after the learned potential's quench.", "known_error": "It was 4% from the measured density (root mean square) in 45 oxide glasses and dense films.", "g_per_cm3": 7.38}, "thermal_conductivity": {"method": "Calculated by the harmonic theory of Allen and Feldman, in r²SCAN+rVV10 without spin, by our plane-wave PAW DFT code. That relaxed the cell's atoms again at its volume, to 0.003 eV/Å, and found its force constants by perturbation theory, at 500 eV and Γ. They were interpolated to 4×4×4 wavevectors, with the long-ranged forces of the Born charges. A mode's diffusivity sums its couplings to the others by the heat flux, and we gave that sum's delta function a Gaussian's standard deviation of 1.1 meV, which is four spacings of the lower half of the modes. The modes have Bose–Einstein statistics, and the structure is frozen at every temperature. Anharmonicity, the long free paths of sound waves, any electrons' heat and a film's interfaces are left out.", "known_error": "It usually reads low, and it failed its check on films. For about 55 bulk oxide glasses at room temperature, it gave a median 0.8 of the measured value, and 0.65 to 1.1 for eight in ten. About a quarter of those were measured as diffusivities, which we multiplied by our own heat capacities. For 19 oxide and nitride films the median was 0.8 too, but that range was 0.5 to 1.6, and it predicted the changes between one laboratory's films no better than assuming none. In–Zn and In–Ga–Zn oxides read 0.45 to 0.75, and no oxide of Hf or Zr could be checked. Other temperatures are nearly unchecked, and the cold values can be much lower still, as Si₃N₄'s was at 100 K.", "at_300_k_w_per_m_k": 0.908, "along_x_y_and_z_at_300_k_w_per_m_k": [0.908, 0.883, 0.934], "by_temperature_w_per_m_k": {"100 K": 0.429, "150 K": 0.608, "200 K": 0.742, "250 K": 0.839, "300 K": 0.908, "400 K": 0.995, "500 K": 1.04, "600 K": 1.07}}, "dielectric_response": {"method": "Perturbation theory in r²SCAN+rVV10 by our DFT code, on a shifted 2×2×2 mesh, with the ions' part from the harmonic modes at Γ. One soft mode can dominate that part in a cell.", "known_error": "These weren't themselves checked against measurements. In 356 oxide cells both constants were a median 2% above those of a method in VASP, whose static constant erred by about 25% against measured oxides. That one was 1.6 to 1.8 times too high for five of nine films with much La or Zr, and only 0.4 to 0.6 of the four highest measured constants, those of Nb₂O₅, SrTa₂O₆, LaLuO₃ and a bismuth borate.", "electronic_dielectric_constant": 4.67, "static_dielectric_constant": 25.7, "mean_born_charges_e": {"Hf": 5.04, "O": -2.52, "Ti": 4.84, "Y": 4.08}}, "run_times": ["r²SCAN+rVV10 relaxation, perturbation theory with a field and Allen–Feldman sums in our DFT code (102 atoms): 641 s on 16 vCPUs (AMD EPYC)."]}